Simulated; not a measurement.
{"material": "KTa₀.₇₅Nb₀.₂₅O₃/NaNbO₃ on SrTiO₃(001)", "family": "junctions of perovskite oxides", "design": {"substrate": "SrTiO3", "face": "001", "first": "KTa0.75Nb0.25O3", "second": "NaNbO3"}, "junction": "KTa₀.₇₅Nb₀.₂₅O₃/NaNbO₃ on SrTiO₃(001)", "structure": "perovskite", "substrate": "SrTiO₃", "face": "(001)", "method": {"program": "dft", "version": "0.2.0 for most permittivities and relaxations of superlattices", "settings": "PAW at 520 eV. Each layer is relaxed in r²SCAN as a strained bulk crystal. Its band edges are those of a dielectric-dependent hybrid, which is PBE0 with its share of exact exchange set once to the inverse of the layer's electronic permittivity in r²SCAN. r²SCAN adds the shifts from a finer k-mesh and from spin–orbit coupling. The potentials at the atoms of an r²SCAN superlattice line up the two layers, whose middles are held while the interfaces relax, and the barriers are the mean of its two interfaces'."}, "check_against_measurements": {"summary": "The barrier for holes was compared with five measured junctions (Schafranek et al., 2011; Treske et al., 2015; Baniecki et al., 2017; Kim et al., 2019; Hoffmann et al., 2026), which are too few for a verdict. Two of the five are photoemission values that their authors think 0.3 and 0.4 eV too small, and two more junctions were left out since laboratories disagree. Its mean error was 0.58 eV in a value, more than the measured values' mean size of 0.34 eV, and 0.43 eV in a change between two junctions, which beats predicting no change (0.73 eV) only through one of the five. Two barriers calculated as 1.1 eV were measured as 0.16 and 0.30 eV, and one calculated as −0.54 eV as 0.15 eV. HSE06, which hadn't been chosen beforehand, did better on the same five, with 0.37 eV in a value and 0.16 eV in a change. The barrier for electrons did worse than predicting no change, with a mean error of 1.2 eV on six junctions, whose values were derived from valence offsets and gaps, or from tunnelling fits that their authors call underestimates (Kim et al., 2017 and 2019; Cho et al., 2021). Alloys and the gaps are unchecked.", "properties": {"barrier for holes": {"bar": "missed, with too few cases, an error in a change of 0.43 eV, against a bar of 0.35 and 0.73 for predicting no change, and an error in a value of 0.58 eV, against a bar of 0.17", "least_change_taken_as_resolved": "0.75 eV"}}, "failed": {"barrier for electrons": "an error in a change of 0.83 eV, against a bar of 0.13 and 0.27 for predicting no change"}}, "warnings": "An alloy is one small ordered cell, the interfaces are undoped, and the atoms don't vibrate. Whether a layer could be grown, or would relax its strain, separate or take another structure, is untested. Each bulk layer keeps a centre of inversion, so a ferroelectric is calculated unpolarised. The superlattice's free planes can polarise. In five junctions with a titanate, barring their moves in the plane changed the r²SCAN line-up by up to 0.05 eV. Relaxed in the DFT code's r²SCAN, eleven alloys' lattice constants lay from 0.1% below to 0.8% above the interpolated ones, so an alloy's strains can be out by that much. Two B cations in equal amounts are in rock-salt order, whose gap may be far from a random alloy's. The layers share an AO plane at one interface and a BO₂ plane at the other, and the barriers are the mean of the two. Those planes leave no charge even where the cations' valences differ, so any electron gas is left out.", "definitions": "The barrier for electrons is the second layer's conduction edge less the first's, and that for holes is the first's valence edge less the second's. Of the four methods, the last is the result, and the only one that the check against measurements speaks of. The substrate only sets the lattice in the plane. Strain is positive under tension, against a lattice that in an alloy is interpolated linearly between calculated ones.", "barriers_from_the_first_layer_into_the_second_eV": {"r²SCAN": {"electrons": 0.013, "holes": 0.049}, "HSE06": {"electrons": 0.002, "holes": 0.045}, "dielectric-dependent hybrid": {"electrons": -0.043, "holes": -0.065}, "that hybrid with spin–orbit coupling": {"electrons": -0.007, "holes": -0.063}}, "calculated_alignment": "between straddling and staggered, as one barrier is under 0.1 eV", "layers": [{"material": "KTa₀.₇₅Nb₀.₂₅O₃", "is_an_ordered_model_of_an_alloy": true, "strains_along_the_cell_vectors_in_the_plane_percent": [-2.14, -2.14], "principal_strains_in_the_plane_percent": [-2.14, -2.14], "strain_along_the_growth_percent": 0.83, "mean_bonds_A": {"Ta–O": 1.972, "Nb–O": 1.974}, "mean_B_O_B_angles_degrees": {"in the plane": 180.0, "across the plane": 180.0}, "electronic_permittivity_r2scan": 5.04, "share_of_exact_exchange": 0.198, "orbitals_of_the_edges_r2scan": {"valence": {"O 2p": 0.999}, "conduction": {"Ta 5d": 0.446, "Nb 4d": 0.549}}, "gap_eV": {"r²SCAN": 2.383, "HSE06": 3.308, "dielectric-dependent hybrid": 3.605, "that hybrid with spin–orbit coupling": 3.551}, "structure_before_relaxing_A": {"symbols": ["O", "O", "O", "O", "O", "O", "O", "O", "O", "O", "O", "O", "Ta", "Ta", "Ta", "Nb", "K", "K", "K", "K"], "cell": [[5.524, 0.0, 0.0], [0.0, 5.524, 0.0], [0.0, 0.0, 8.087463]], "positions": [[1.2429, 1.5191, -0.202193], [4.0049, 1.2429, 0.202193], [1.5191, 4.2811, -0.202193], [4.2811, 4.0049, 0.202193], [0.276192, 0.0, 2.021866], [2.485808, 2.762, 2.021866], [1.2429, 1.5191, 4.245924], [4.0049, 1.2429, 3.841539], [1.5191, 4.2811, 4.245924], [4.2811, 4.0049, 3.841539], [-0.276192, 0.0, 6.065597], [3.038192, 2.762, 6.065597], [0.0, 0.0, 0.0], [2.762, 2.762, 0.0], [0.0, 0.0, 4.043731], [2.762, 2.762, 4.043731], [2.762, 0.0, 2.021866], [0.0, 2.762, 2.021866], [2.762, 0.0, 6.065597], [0.0, 2.762, 6.065597]]}, "structure_after_relaxing_A": {"symbols": ["O", "O", "O", "O", "O", "O", "O", "O", "O", "O", "O", "O", "Ta", "Ta", "Ta", "Nb", "K", "K", "K", "K"], "cell": [[5.524, 0.0, 0.0], [0.0, 5.524, 0.0], [-4.2e-05, 4.8e-05, 8.049216]], "positions": [[1.380094, 1.380867, 8.049212], [4.143179, 1.380135, 1e-05], [1.380778, 4.143913, 8.049207], [4.143863, 4.143181, 5e-06], [3.1e-05, 4e-05, 2.013928], [2.762002, 2.762032, 2.008677], [1.380877, 1.381734, 4.024612], [4.142267, 1.380922, 4.024595], [1.381691, 4.143126, 4.024621], [4.143081, 4.142313, 4.024604], [5.523926, 7e-06, 6.035288], [2.761956, 2.762016, 6.04054], [0.0, -0.0, -0.0], [2.762, 2.762, -0.0], [-2.1e-05, 2.4e-05, 4.024608], [2.761979, 2.762024, 4.024608], [2.762012, 1.3e-05, 2.014797], [9e-06, 2.762027, 2.014794], [2.761946, 3.5e-05, 6.03442], [-5.1e-05, 2.762021, 6.034422]]}}, {"material": "NaNbO₃", "is_an_ordered_model_of_an_alloy": false, "strains_along_the_cell_vectors_in_the_plane_percent": [0.58, 0.58], "principal_strains_in_the_plane_percent": [0.58, 0.58], "strain_along_the_growth_percent": -0.08, "mean_bonds_A": {"Nb–O": 1.987}, "mean_B_O_B_angles_degrees": {"in the plane": 157.9, "across the plane": 157.0}, "electronic_permittivity_r2scan": 5.57, "share_of_exact_exchange": 0.179, "orbitals_of_the_edges_r2scan": {"valence": {"O 2p": 0.995}, "conduction": {"O 2p": 0.017, "Nb 4d": 0.983}}, "gap_eV": {"r²SCAN": 2.445, "HSE06": 3.356, "dielectric-dependent hybrid": 3.496, "that hybrid with spin–orbit coupling": 3.481}, "structure_before_relaxing_A": {"symbols": ["O", "O", "O", "O", "O", "O", "O", "O", "O", "O", "O", "O", "Nb", "Nb", "Nb", "Nb", "Na", "Na", "Na", "Na"], "cell": [[5.524, 0.0, 0.0], [0.0, 5.524, 0.0], [0.0, 0.0, 7.739973]], "positions": [[1.2429, 1.5191, -0.193496], [4.0049, 1.2429, 0.193496], [1.5191, 4.2811, -0.193496], [4.2811, 4.0049, 0.193496], [0.276205, 0.0, 1.934993], [2.485795, 2.762, 1.934993], [1.2429, 1.5191, 4.063482], [4.0049, 1.2429, 3.67649], [1.5191, 4.2811, 4.063482], [4.2811, 4.0049, 3.67649], [-0.276205, 0.0, 5.804979], [3.038205, 2.762, 5.804979], [0.0, 0.0, 0.0], [2.762, 2.762, 0.0], [0.0, 0.0, 3.869986], [2.762, 2.762, 3.869986], [2.762, 0.0, 1.934993], [0.0, 2.762, 1.934993], [2.762, 0.0, 5.804979], [0.0, 2.762, 5.804979]]}, "structure_after_relaxing_A": {"symbols": ["O", "O", "O", "O", "O", "O", "O", "O", "O", "O", "O", "O", "Nb", "Nb", "Nb", "Nb", "Na", "Na", "Na", "Na"], "cell": [[5.524, 0.0, 0.0], [0.0, 5.524, 0.0], [0.0, 0.0, 7.760897]], "positions": [[1.195829, 1.563881, 7.481684], [3.957829, 1.198119, 0.279214], [1.566171, 4.325881, 7.481684], [4.328171, 3.960119, 0.279214], [0.389009, 0.071284, 1.940224], [2.372991, 2.833284, 1.940224], [1.195829, 1.563881, 4.159662], [3.957829, 1.198119, 3.601235], [1.566171, 4.325881, 4.159662], [4.328171, 3.960119, 3.601235], [5.134991, -0.071284, 5.820673], [3.151009, 2.690716, 5.820673], [0.0, 0.0, 0.0], [2.762, 2.762, 0.0], [0.0, 0.0, 3.880449], [2.762, 2.762, 3.880449], [2.787286, -0.127807, 1.940224], [-0.025286, 2.634193, 1.940224], [2.736714, 0.127807, 5.820673], [0.025286, 2.889807, 5.820673]]}}], "superlattice": {"thicknesses_A": {"KTa₀.₇₅Nb₀.₂₅O₃": 22.1, "NaNbO₃": 25.2}, "atoms_held": [1, 3, 6, 8, 11, 14, 17, 20, 23, 26, 29, 31, 34, 36, 39, 42, 45, 48, 51, 53, 56, 59, 63, 66, 70, 73, 76, 79, 82, 85, 89, 92, 95, 98, 102, 105, 108, 111, 115, 118], "structure_before_relaxing_A": {"symbols": ["O", "O", "O", "O", "O", "O", "O", "O", "O", "O", "O", "O", "O", "O", "O", "O", "O", "O", "O", "O", "O", "O", "O", "O", "O", "O", "O", "O", "O", "O", "O", "O", "O", "Ta", "Ta", "Ta", "Ta", "Ta", "Ta", "Ta", "Ta", "Nb", "Nb", "Nb", "K", "K", "K", "K", "K", "K", "K", "K", "K", "K", "K", "O", "O", "O", "O", "O", "O", "O", "O", "O", "O", "O", "O", "O", "O", "O", "O", "O", "O", "O", "O", "O", "O", "O", "O", "O", "O", "O", "O", "O", "O", "O", "O", "O", "O", "O", "O", "O", "O", "O", "Nb", "Nb", "Nb", "Nb", "Nb", "Nb", "Nb", "Nb", "Nb", "Nb", "Nb", "Nb", "Nb", "Na", "Na", "Na", "Na", "Na", "Na", "Na", "Na", "Na", "Na", "Na", "Na", "Na"], "cell": [[5.524, 0.0, 0.0], [0.0, 5.524, 0.0], [-0.000115, 0.000132, 47.358259]], "positions": [[1.380136, 1.380819, -4e-06], [1.380094, 1.380867, 8.049212], [1.380052, 1.380915, 16.098428], [4.143137, 1.380183, 8.049226], [4.143095, 1.380231, 16.098442], [1.380705, 4.143997, 47.35825], [1.380778, 4.143913, 8.049207], [1.380736, 4.143961, 16.098423], [4.143821, 4.143229, 8.049221], [4.143779, 4.143277, 16.098437], [3.1e-05, 4e-05, 2.013928], [-1.1e-05, 8.8e-05, 10.063144], [5.523947, 0.000136, 18.11236], [2.762002, 2.762032, 2.008677], [2.76196, 2.76208, 10.057893], [2.761918, 2.762128, 18.107109], [1.380877, 1.381734, 4.024612], [1.380835, 1.381782, 12.073828], [1.380793, 1.38183, 20.123044], [4.142267, 1.380922, 4.024595], [4.142225, 1.38097, 12.073811], [4.142183, 1.381018, 20.123027], [1.381691, 4.143126, 4.024621], [1.381649, 4.143174, 12.073837], [1.381607, 4.143222, 20.123053], [4.143081, 4.142313, 4.024604], [4.143039, 4.142361, 12.07382], [4.142997, 4.142409, 20.123036], [5.523926, 5.524007, 6.035288], [5.523884, 5.5e-05, 14.084504], [2.761956, 2.762016, 6.04054], [2.761914, 2.762064, 14.089756], [2.761872, 2.762112, 22.138972], [0.0, 0.0, -0.0], [5.523958, 4.8e-05, 8.049216], [5.523916, 9.6e-05, 16.098432], [2.761958, 2.762048, 8.049216], [2.761916, 2.762096, 16.098432], [5.523979, 2.4e-05, 4.024608], [5.523937, 7.2e-05, 12.073824], [5.523895, 0.00012, 20.12304], [2.761979, 2.762024, 4.024608], [2.761937, 2.762072, 12.073824], [2.761895, 2.76212, 20.12304], [2.762012, 1.3e-05, 2.014797], [2.76197, 6.1e-05, 10.064013], [2.761928, 0.000109, 18.113229], [9e-06, 2.762027, 2.014794], [5.523967, 2.762075, 10.06401], [5.523925, 2.762123, 18.113226], [2.761946, 3.5e-05, 6.03442], [2.761904, 8.3e-05, 14.083636], [5.523949, 2.762021, 6.034422], [5.523907, 2.762069, 14.083638], [5.523865, 2.762117, 22.132854], [1.195714, 1.564013, 23.796355], [1.195714, 1.564013, 31.557252], [1.195714, 1.564013, 39.318149], [3.957713, 1.198251, 24.354782], [3.957713, 1.198251, 32.115679], [3.957713, 1.198251, 39.876576], [3.957829, 1.198119, 0.279214], [1.566055, 4.326013, 23.796355], [1.566055, 4.326013, 31.557252], [1.566056, 4.326013, 39.318149], [4.328056, 3.960251, 24.354782], [4.328056, 3.960251, 32.115679], [4.328056, 3.960251, 39.876576], [4.328171, 3.960119, 0.279214], [0.388894, 0.071416, 26.015792], [0.388894, 0.071416, 33.776689], [0.388894, 0.071416, 41.537586], [2.372875, 2.833416, 26.015792], [2.372875, 2.833416, 33.776689], [2.372875, 2.833416, 41.537586], [1.195714, 1.564013, 28.23523], [1.195714, 1.564013, 35.996127], [1.195713, 1.564013, 43.757024], [3.957713, 1.198251, 27.676803], [3.957713, 1.198251, 35.4377], [3.957713, 1.198251, 43.198597], [1.566055, 4.326013, 28.23523], [1.566056, 4.326013, 35.996127], [1.566056, 4.326013, 43.757024], [4.328056, 3.960251, 27.676803], [4.328056, 3.960251, 35.4377], [4.328056, 3.960251, 43.198597], [5.134876, 5.452848, 22.135344], [5.134876, 5.452848, 29.896241], [5.134876, 5.452848, 37.657138], [5.134876, 5.452848, 45.418035], [3.150893, 2.690848, 29.896241], [3.150894, 2.690848, 37.657138], [3.150893, 2.690848, 45.418035], [5.523884, 0.000132, 24.075568], [5.523884, 0.000132, 31.836465], [5.523884, 0.000132, 39.597362], [2.761884, 2.762132, 24.075568], [2.761884, 2.762132, 31.836465], [2.761884, 2.762132, 39.597362], [2.762, 2.762, -0.0], [5.523884, 0.000132, 27.956017], [5.523885, 0.000132, 35.716914], [5.523885, 0.000132, 43.477811], [2.761884, 2.762132, 27.956017], [2.761884, 2.762132, 35.716914], [2.761884, 2.762132, 43.477811], [2.78717, 5.396325, 26.015792], [2.78717, 5.396325, 33.776689], [2.78717, 5.396325, 41.537586], [5.498598, 2.634325, 26.015792], [5.498599, 2.634325, 33.776689], [5.498599, 2.634325, 41.537586], [2.736598, 0.127939, 22.135344], [2.736598, 0.127939, 29.896241], [2.736598, 0.127939, 37.657138], [2.736598, 0.127939, 45.418035], [0.025171, 2.889939, 29.896241], [0.025171, 2.889939, 37.657138], [0.025171, 2.889939, 45.418035]]}, "structure_after_relaxing_A": {"symbols": ["O", "O", "O", "O", "O", "O", "O", "O", "O", "O", "O", "O", "O", "O", "O", "O", "O", "O", "O", "O", "O", "O", "O", "O", "O", "O", "O", "O", "O", "O", "O", "O", "O", "Ta", "Ta", "Ta", "Ta", "Ta", "Ta", "Ta", "Ta", "Nb", "Nb", "Nb", "K", "K", "K", "K", "K", "K", "K", "K", "K", "K", "K", "O", "O", "O", "O", "O", "O", "O", "O", "O", "O", "O", "O", "O", "O", "O", "O", "O", "O", "O", "O", "O", "O", "O", "O", "O", "O", "O", "O", "O", "O", "O", "O", "O", "O", "O", "O", "O", "O", "O", "Nb", "Nb", "Nb", "Nb", "Nb", "Nb", "Nb", "Nb", "Nb", "Nb", "Nb", "Nb", "Nb", "Na", "Na", "Na", "Na", "Na", "Na", "Na", "Na", "Na", "Na", "Na", "Na", "Na"], "cell": [[5.524, 0.0, 0.0], [0.0, 5.524, 0.0], [-0.000115, 0.000132, 47.358259]], "positions": [[1.223978, 1.537515, 47.236314], [1.380094, 1.380867, 8.049212], [1.376494, 1.382214, 16.087749], [4.143137, 1.380183, 8.049226], [4.139576, 1.37786, 16.105631], [1.507472, 4.288476, 47.232089], [1.380778, 4.143913, 8.049207], [1.38093, 4.145377, 16.080595], [4.143821, 4.143229, 8.049221], [4.144472, 4.140371, 16.102024], [0.065015, 0.001208, 2.024792], [-1.1e-05, 8.8e-05, 10.063144], [5.549269, -0.010135, 18.103061], [2.693963, 2.759078, 2.027115], [2.76196, 2.76208, 10.057893], [2.725673, 2.768749, 18.097649], [1.392251, 1.364333, 4.060305], [1.380835, 1.381782, 12.073828], [1.417836, 1.339921, 20.170433], [4.150814, 1.37925, 4.013214], [4.142225, 1.38097, 12.073811], [4.175554, 1.419055, 20.039248], [1.376955, 4.129725, 4.058828], [1.381649, 4.143174, 12.073837], [1.357137, 4.124947, 20.179257], [4.142686, 4.13794, 4.011072], [4.143039, 4.142361, 12.07382], [4.094153, 4.186488, 20.093592], [5.513911, 5.520879, 6.040835], [5.523884, 5.5e-05, 14.084504], [2.77257, 2.759342, 6.047418], [2.761914, 2.762064, 14.089756], [2.861182, 2.714253, 22.101012], [0.017894, -0.030415, 0.011097], [5.523958, 4.8e-05, 8.049216], [5.525131, -0.000273, 16.09207], [2.761958, 2.762048, 8.049216], [2.758937, 2.762786, 16.092205], [5.525202, -0.0068, 4.034376], [5.523937, 7.2e-05, 12.073824], [5.526503, -0.005033, 20.109784], [2.754333, 2.754364, 4.033433], [2.761937, 2.762072, 12.073824], [2.775958, 2.751214, 20.109127], [2.771405, -0.028728, 2.042349], [2.76197, 6.1e-05, 10.064013], [2.762906, -0.000736, 18.104081], [-0.003757, 2.741517, 2.038381], [5.523967, 2.762075, 10.06401], [5.523615, 2.76321, 18.101398], [2.762757, -0.003744, 6.040993], [2.761904, 8.3e-05, 14.083636], [5.522253, 2.758782, 6.040733], [5.523907, 2.762069, 14.083638], [5.527706, 2.762391, 22.071693], [1.183203, 1.613027, 24.036301], [1.195714, 1.564013, 31.557252], [1.167333, 1.571582, 39.320493], [3.968885, 1.224652, 24.260818], [3.957713, 1.198251, 32.115679], [3.916002, 1.144734, 39.866248], [4.006239, 1.257254, 0.10364], [1.646339, 4.414192, 23.849292], [1.566055, 4.326013, 31.557252], [1.59516, 4.334013, 39.317438], [4.361783, 3.979803, 24.261042], [4.328056, 3.960251, 32.115679], [4.370886, 3.906371, 39.864713], [4.249254, 4.0343, 0.102354], [0.334413, -0.008453, 26.033212], [0.388894, 0.071416, 33.776689], [0.358118, 0.086304, 41.531381], [2.465119, 2.904409, 26.029825], [2.372875, 2.833416, 33.776689], [2.402651, 2.855513, 41.529975], [1.162356, 1.589417, 28.200163], [1.195714, 1.564013, 35.996127], [1.114684, 1.65995, 43.686372], [3.915944, 1.136048, 27.676749], [3.957713, 1.198251, 35.4377], [3.899111, 1.174489, 43.243735], [1.629463, 4.354282, 28.262034], [1.566056, 4.326013, 35.996127], [1.641439, 4.420745, 43.693339], [4.408808, 3.886178, 27.747101], [4.328056, 3.960251, 35.4377], [4.382654, 3.938279, 43.250389], [5.355176, 5.555521, 22.095679], [5.141103, 5.446539, 29.901821], [5.134876, 5.452848, 37.657138], [5.261658, 5.52024, 45.418897], [3.151974, 2.646788, 29.905715], [3.150894, 2.690848, 37.657138], [3.016515, 2.754012, 45.413614], [5.591427, -0.095513, 24.079581], [5.523884, 0.000132, 31.836465], [5.495785, 0.121801, 39.588847], [2.757531, 2.670346, 24.091864], [2.761884, 2.762132, 31.836465], [2.788718, 2.884466, 39.587884], [2.789152, 2.721684, 0.013126], [5.48884, 0.137613, 27.96713], [5.523885, 0.000132, 35.716914], [5.568847, -0.13297, 43.46595], [2.801165, 2.911587, 27.978239], [2.761884, 2.762132, 35.716914], [2.719239, 2.626296, 43.463168], [2.765334, 5.429714, 25.963486], [2.78717, 5.396325, 33.776689], [2.771826, 5.380207, 41.561905], [5.55372, 2.694173, 26.010538], [5.498599, 2.634325, 33.776689], [5.514126, 2.622318, 41.562087], [2.833351, -0.026775, 22.04463], [2.72655, 0.201617, 29.908305], [2.736598, 0.127939, 37.657138], [2.843822, -0.06812, 45.462779], [0.039662, 2.955509, 29.893442], [0.025171, 2.889939, 37.657138], [-0.055867, 2.716548, 45.458904]]}}, "run_times": ["r²SCAN relaxation of a strained layer in the DFT code, 4 runs (20 atoms): 35 to 98 s each on 16 vCPUs (Intel Xeon).", "r²SCAN bands and permittivity of a strained layer in the DFT code (20 atoms): 304 s on 16 vCPUs (AMD EPYC).", "r²SCAN, HSE06, dielectric-dependent hybrid and spin–orbit levels of a strained layer in the DFT code, 2 runs (20 atoms): 86 to 100 s each on 16 vCPUs (AMD EPYC).", "r²SCAN bands and permittivity of a strained layer in the DFT code (20 atoms): 47 s on 16 vCPUs (AMD EPYC).", "r²SCAN relaxation of the superlattice (120 atoms): 430 s on 16 vCPUs (Intel Xeon)."]}